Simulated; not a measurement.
{"formula": "Cu3PSe3S", "space_group": "Cm", "property": "phonon spectrum", "method": {"name": "harmonic phonons by finite displacements in r²SCAN", "program": "The DFT code for the forces and phonopy 4.13 for the interpolation, with our own scripts for the force constants and sums", "known_error": "In our tests of r²SCAN on insulators without moments, the highest optical frequency at Γ, without any longitudinal shift, was typically 1.3% from the measured one (91 crystals) and the entropy at 298 K 1.2% (62), with nine in ten within about 6 and 4%, but one soft polar mode was 30% too low."}, "notes": ["The force constants are from frozen waves at 6 distinct wavevectors, on a superlattice that is at least 10 Å across.", "The LO–TO splitting is from Born charges and ε∞ found by perturbation theory with r²SCAN.", "The optical frequencies at Γ are without the shift of the longitudinal modes.", "The sums over the modes are given whether or not the crystal survives to each temperature, and leave out anharmonicity and thermal expansion.", "An instability between the calculated wavevectors could be missed, as could a weak one to a uniform strain.", "The Debye temperature is that of a Debye spectrum with the same mean frequency, and can lie far from the usual one, which rests on the sound waves.", "The dispersion's lines are in the reciprocal axes of the conventional cell, and run from Γ up to the wave that doubles the primitive cell. A point with * is interpolated, which is least sure for the lowest branches, and can make a real mode imaginary. At ζ = 0 the longitudinal modes have their shift for that direction.", "Wavevectors q are in the reciprocal axes of the conventional cell. After ≡ comes the shortest equivalent one.", "The remaining notes are on the crystal's structure and ground state.", "r²SCAN puts Cu's and Ag's filled d levels too high, so such a compound's gap is typically 0.6 to 1.1 eV too narrow, and can close."], "values": {"has_imaginary_modes": false, "highest_frequency_cm-1": 424, "optical_frequencies_at_gamma_cm-1": [57, 60, 75, 103, 104, 107, 146, 147, 166, 184, 190, 192, 193, 194, 212, 238, 277, 300, 352, 357, 407], "highest_longitudinal_frequency_at_gamma_cm-1": 421, "frequencies_at_zone_boundary_cm-1": {"q = (1, 0, 0) ≡ (0, 1, 0)": [47, 59, 60, 61, 63, 78, 91, 97, 138, 139, 141, 166, 178, 179, 190, 191, 204, 212, 247, 275, 293, 367, 372, 424], "q = (1, 0, 1/2)": [50, 57, 60, 60, 67, 76, 86, 94, 139, 140, 143, 159, 179, 184, 190, 193, 206, 210, 233, 281, 299, 363, 388, 416], "q = (0, 0, 1/2)": [53, 54, 60, 63, 68, 89, 90, 96, 124, 138, 148, 154, 175, 187, 190, 194, 203, 210, 241, 274, 298, 370, 374, 422], "q = (1/2, 1/2, 1/2)": [54, 57, 65, 69, 73, 92, 100, 104, 128, 134, 141, 154, 180, 180, 194, 196, 202, 210, 236, 274, 298, 349, 370, 417], "q = (1/2, 1/2, 0)": [56, 58, 64, 68, 74, 95, 100, 104, 125, 130, 138, 158, 179, 184, 194, 196, 200, 209, 241, 274, 298, 354, 373, 408]}, "dispersion_cm-1": {"(ζ, 0, 0)": {"ζ = 0": [0, 0, 0, 57, 60, 75, 104, 104, 107, 146, 150, 166, 184, 190, 192, 193, 194, 212, 238, 277, 300, 352, 368, 408], "ζ = 1/4*": [27, 31, 57, 59, 67, 72, 100, 101, 109, 146, 147, 162, 183, 190, 190, 194, 197, 210, 240, 277, 300, 358, 365, 406], "ζ = 1/2*": [47, 48, 59, 66, 70, 90, 96, 100, 118, 140, 145, 156, 182, 185, 190, 196, 202, 206, 242, 277, 299, 361, 368, 408], "ζ = 3/4*": [51, 57, 59, 63, 68, 85, 91, 95, 136, 138, 142, 160, 180, 181, 190, 193, 204, 209, 245, 276, 296, 366, 369, 418], "ζ = 1": [47, 59, 60, 61, 63, 78, 91, 97, 138, 139, 141, 166, 178, 179, 190, 191, 204, 212, 247, 275, 293, 367, 372, 424]}, "(0, ζ, 0)": {"ζ = 0": [0, 0, 0, 57, 60, 76, 103, 105, 107, 147, 149, 166, 184, 190, 192, 194, 194, 212, 238, 277, 300, 357, 362, 407], "ζ = 1/4*": [23, 32, 48, 60, 62, 75, 100, 104, 109, 145, 146, 167, 180, 189, 193, 194, 195, 214, 238, 277, 298, 359, 363, 409], "ζ = 1/2*": [40, 56, 61, 66, 70, 88, 90, 102, 110, 139, 144, 168, 178, 185, 192, 194, 199, 215, 241, 276, 295, 363, 365, 414], "ζ = 3/4*": [48, 61, 62, 65, 67, 79, 91, 99, 126, 141, 141, 167, 177, 181, 191, 192, 202, 214, 245, 275, 294, 366, 370, 421], "ζ = 1": [47, 59, 60, 61, 63, 78, 91, 97, 138, 139, 141, 166, 178, 179, 190, 191, 204, 212, 247, 275, 293, 367, 372, 424]}, "(0, 0, ζ)": {"ζ = 0": [0, 0, 0, 57, 60, 75, 103, 104, 107, 146, 147, 168, 185, 190, 192, 193, 194, 212, 238, 277, 300, 352, 361, 414], "ζ = 1/8*": [21, 21, 35, 58, 60, 74, 102, 103, 106, 146, 147, 167, 183, 190, 191, 194, 194, 212, 239, 277, 299, 355, 362, 415], "ζ = 1/4*": [38, 39, 59, 60, 67, 70, 98, 100, 106, 147, 147, 162, 180, 189, 190, 194, 197, 211, 240, 275, 299, 363, 366, 418], "ζ = 3/8*": [50, 51, 60, 62, 67, 85, 93, 97, 112, 144, 148, 157, 177, 188, 190, 194, 201, 210, 241, 274, 298, 369, 371, 421], "ζ = 1/2": [53, 54, 60, 63, 68, 89, 90, 96, 124, 138, 148, 154, 175, 187, 190, 194, 203, 210, 241, 274, 298, 370, 374, 422]}}, "density_of_states": {"bin_width_cm-1": 25, "percent_of_modes": [0, 2, 19, 10, 4, 10, 4, 18, 7, 4, 2, 6, 0, 0, 7, 1, 4]}, "mean_frequency_cm-1": 178, "mean_frequency_by_element_cm-1": {"Cu": 120, "P": 323, "Se": 156, "S": 268}, "debye_temperature_of_the_mean_frequency_K": 341, "widest_gap_cm-1": 49, "branch_groups": [{"branches": 12, "range_cm-1": [0, 168], "kinetic_energy_percent": {"Cu": 58, "Se": 35}}, {"branches": 6, "range_cm-1": [175, 215], "kinetic_energy_percent": {"Se": 69, "Cu": 29}}, {"branches": 1, "range_cm-1": [233, 247], "kinetic_energy_percent": {"S": 44, "Se": 31, "P": 19}}, {"branches": 1, "range_cm-1": [273, 281], "kinetic_energy_percent": {"S": 78, "Cu": 12}}, {"branches": 1, "range_cm-1": [293, 300], "kinetic_energy_percent": {"S": 78, "Cu": 13}}, {"branches": 2, "range_cm-1": [349, 388], "kinetic_energy_percent": {"P": 81, "Se": 12}}, {"branches": 1, "range_cm-1": [405, 424], "kinetic_energy_percent": {"P": 61, "S": 37}}], "zero_point_energy_meV_per_atom": 33.0, "vibrational_free_energy_meV_per_atom": {"50 K": 32, "100 K": 28, "200 K": 8, "298 K": -23, "600 K": -159, "1000 K": -399}, "vibrational_entropy_J_per_K_mol_atoms": {"50 K": 4.5, "100 K": 12.5, "200 K": 25.4, "298 K": 34.3, "600 K": 51.0, "1000 K": 63.6}, "isochoric_heat_capacity_J_per_K_mol_atoms": {"50 K": 7.9, "100 K": 15.4, "200 K": 21.3, "298 K": 23.1, "600 K": 24.5, "1000 K": 24.8}, "isochoric_specific_heat_at_298_K_J_per_g_K": 0.377, "mean_on_site_force_constant_N_per_m": {"Cu": 68, "P": 210, "Se": 136, "S": 151}, "rms_displacement_along_one_axis_at_298_K_Å": {"Cu": 0.128, "P": 0.086, "Se": 0.097, "S": 0.097}, "rms_displacement_along_one_axis_at_0_K_Å": {"Cu": 0.053, "P": 0.047, "Se": 0.042, "S": 0.051}, "rms_displacement_by_axis_at_298_K_Å": {"Cu": {"a": 0.131, "b": 0.126, "c": 0.126}, "P": {"a": 0.087, "b": 0.085, "c": 0.086}, "Se": {"a": 0.099, "b": 0.093, "c": 0.101}, "S": {"a": 0.093, "b": 0.1, "c": 0.091}}}, "structure": {"cell": {"a": 7.631, "b": 7.695, "c": 6.525, "beta": 125.21}, "sites": [["Cu", "2a", 0, 0, 0], ["Cu", "4b", 0.0215, 0.2646, 0.5257], ["P", "2a", 0.5215, 0, 0.0083], ["Se", "2a", 0.1551, 0, 0.7593], ["Se", "4b", 0.1388, 0.2603, 0.2568], ["S", "2a", 0.6315, 0, 0.7748]], "relaxed_in": "r²SCAN", "starting_structure": "a calculated one from the Open Quantum Materials Database"}, "ground_state": {"method": "r²SCAN", "program": "dft", "energy_above_hull_meV_per_atom": 11, "magnetic_order": "none"}, "notes_on_the_results": {"notes": ["The zone's boundary is listed only where a wave doubles the cell. The softest mode there has 61% of its kinetic energy on Cu and 36% on Se. Cu moves furthest.", "The remaining notes are on the crystal's structure and ground state.", "The crystal lies 11 meV per atom above another structure of this formula, one from our own calculations in space group Pmn2_1."]}, "run_times": {"this_property": ["r²SCAN single point (8 atoms, 384 k-points): 50 s on 4 vCPUs (AMD EPYC).", "r²SCAN single point, 120 runs: from 13 s (8 atoms, 384 k-points) to 69 s (16 atoms, 192 k-points) on 16 vCPUs (AMD EPYC), summing to 81 min.", "r²SCAN DFPT permittivity and Born charges with their ground state (8 atoms, 245 k-points, further k-points of its own for the field's response): 1.8 min on 16 vCPUs (AMD EPYC).", "phonopy, phonon spectrum and thermal properties from given force constants (8 atoms): 2 s on 4 vCPUs (Intel Xeon).", "phonopy, phonon density of states from given force constants (8 atoms): 2 s on 4 vCPUs (Intel Xeon).", "phonopy, phonon dispersion from given force constants (8 atoms): 1 s on 4 vCPUs (Intel Xeon).", "Together these used 22 vCPU-hours."]}}